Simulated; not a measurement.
{"formula": "YZrS", "space_group": "P4/nmm", "property": "orbital make-up of the electronic states", "method": {"name": "r²SCAN, with Löwdin's projections of the states", "program": "our DFT code", "known_error": "In our tests on 61 crystals, our DFT code and VASP agreed within 0.05 eV on a centre and 1 point on a share nine times in ten, but another choice of orbitals often changes a share by 10 to 60% of itself, and typically moves a centre by 0.1 eV, or by 0.3 for an early metal's d and 0.7 for a metal's p."}, "notes": ["Our DFT code projects the states on free atoms' orbitals, made orthogonal by Löwdin's method, and our own script averages over energy, so counts and shares are approximate.", "A shell's centre is the mean energy of the middle 80% of its filled states, over all its element's atoms, and its marks are the means around their 10% and 90% points. Its count includes its share of the bonds, so a formally empty shell has one too.", "Energies are from the Fermi level, and states are counted down to −17 eV. A shell may have gaps between its marks, so its centre is a mean and needn't be a level. Weight in a distant band can pull a mark far out, and the centre too.", "Densities of states are of both spins, and are converged to about 5%, except beside narrow peaks and in dips. Those at the Fermi level are averaged over about 0.1 eV, so beside a steep edge they take in its tail.", "The rest of the states lies in shells that aren't named, such as most elements' outer s, or in no orbital, as between the atoms. Most metals' empty p shells aren't projected on, so their neighbours' counts and shares take in part of that weight.", "The d shell of Y is wide enough to take in part of the neighbours' states, so its weight in the filled states and at the Fermi level can be too high."], "caution": "The crystal's structure or ground state is in some doubt; see the notes after the results.", "values": {"filled_shells": {"Y 4d": {"electrons_per_atom": 2.0, "centre_eV": null, "lower_mark_eV": null, "upper_mark_eV": -0.4}, "Zr 4d": {"electrons_per_atom": 3.0, "centre_eV": -1.14, "lower_mark_eV": -3.1, "upper_mark_eV": -0.3}, "S 3p": {"electrons_per_atom": 4.7, "centre_eV": -4.97, "lower_mark_eV": -6.1, "upper_mark_eV": -3.8}}, "states_at_the_fermi_level_per_eV_per_atom": 0.43, "mean_states_per_eV_per_atom_in_ranges_from_the_fermi_level": {"−1.5 to 0 eV": 0.79, "−0.3 to 0 eV": 0.56, "0 to 0.3 eV": 0.51, "0 to 1.5 eV": 0.55}, "shares_at_the_fermi_level_percent": {"Zr 4d": 56, "Y 4d": 33, "S 3p": 3, "the rest": 9}, "states_at_the_fermi_level_per_eV_per_atom_of_its_element": {"Y 4d": 0.42, "Zr 4d": 0.72, "S 3p": 0.037}}, "structure": {"origin_choice": 2, "cell": {"a": 3.896, "c": 8.971}, "sites": [["Y", "2c", 0.25, 0.25, 0.1794], ["Zr", "2c", 0.25, 0.25, 0.566], ["S", "2c", 0.25, 0.25, 0.8644]], "relaxed_in": "r²SCAN", "starting_structure": "a calculated one from the Alexandria database"}, "ground_state": {"method": "r²SCAN", "program": "our DFT code", "energy_above_hull_meV_per_atom": 48, "magnetic_order": "antiferromagnetic"}, "notes_on_the_results": {"notes": ["Part of Y 4d lies far down, among the s bands, which pull its lower mark down to −10.0 eV, and can pull its centre too, which comes out at −3.16 eV, so neither is given as a value.", "Within 1.5 eV of the Fermi level the density of states, per eV and atom and averaged over about 0.1 eV, is highest (1.12) at −0.85 eV. It stays above half of that from −1.18 to −0.18 eV. Within 1.5 eV of the Fermi level it is lowest (0.43) at the Fermi level.", "The remaining notes are on the crystal's structure and ground state.", "DFT often gives a metal weak moments that the real one lacks, so this one's may not be real.", "In its magnetic order, a distortion strains the crystal by up to 0.3%, which is averaged out in the structure that is given."]}, "run_times": {"this_property": ["Our DFT code, r²SCAN single point with density of states, 2 runs (12 atoms, 196 k-points, 1,152-point k-mesh for the density of states, spin-polarised): 90 s to 2.4 min each on 16 vCPUs (AMD EPYC)."]}}